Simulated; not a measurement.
{"molecule": "TiCl3(OSiH3)", "what": "How trichloro(siloxo)titanium ionises, takes up an electron and breaks into ions, in the gas", "formula": "H3Cl3OSiTi", "ligands": {"OSiH3": "siloxo"}, "about": "Each species is calculated as one molecule in vacuum, in its lowest form found. Molecules are chosen to fill series, and some have never been made.", "series": ["The ions of MCl3(OSiH3), in the gas", "The ions of TiCl3X, in the gas", "Ions by the loss of Cl from MCl3(OSiH3), in the gas", "Ions by the loss of Cl from TiCl3X, in the gas", "Ions by the loss of OSiH3 from MCl3(OSiH3), in the gas", "Ions by the loss of X from TiCl3X, in the gas"], "method": {"program": "PySCF 2.15.1, with density fitting. Our own code converges most of its orbitals, by direct minimisation, moves the atoms, and does some of its sums in a faster order.", "structures": "Relaxed in ωB97X-D3(BJ) and def2-TZVP (def2-SVP on C and H past 12 atoms), with core potentials beyond Kr, and with diffuse s and p functions for an anion. Differences of its forces gave the harmonic vibrations. Hirshfeld's charges and spins rest on spherical, spin-restricted Hartree–Fock atoms in their ground configurations, with fractional fillings.", "search": "A neutral's shapes, conformers and spins were searched with the learned potential OrbMol-v2, and then with DFT. Each ion was relaxed in its likely spins, first in def2-SVP, from the neutral's structure, from forms that the potential proposed and, with up to 8 atoms, from stretched and bent ones. It's the lowest form that any start reached, even if its bonds changed. Other isomers weren't searched for, and may lie lower.", "energies": "Differences of single points on those structures, with all electrons and scalar relativity (X2C), in x2c-TZVPPall with diffuse s, p and d functions (on H, x2c-TZVPall with a diffuse s). Each electronic state is the lowest found in ωB97X-D3(BJ), and the other methods start from it. Open shells are unrestricted, and so is a singlet where that was found to lower it. The main method is ωB97M-V, whose VV10 term is added after convergence, and B2GP-PLYP is a double hybrid. Each species has the spin that is lowest in ωB97M-V, unless all three other functionals put another lower. PBE0, and r²SCAN more so, tend to spread a hole or an extra electron too widely, which makes such ions too stable. An anion counts only if it holds its electron, in ωB97M-V and at its own structure, since the energy of one that doesn't depends on the basis.", "CCSD(T)": "On BHandHLYP's determinant of the same state, in x2c-QZVPPall with diffuse s to f functions (on H, x2c-TZVPPall with diffuse s and p). The empty orbitals are cut to the natural ones with fillings over about 10⁻⁴, and MP2 adds the rest. The valence is correlated, with the outer core of groups 1 to 12 and the filled d shell of groups 13 and 14. It isn't extrapolated to a complete basis.", "shared_terms": "Every method's value includes the same spin–orbit shift, from two-component X2C with Boettger's screening, in a split-valence basis, with 30% exact and 70% non-collinear Slater exchange, whose spin part is scaled where a transition metal's spin would otherwise change. In tests that scaling itself lowered a state by up to 0.14 eV (2% of an ionisation energy), and which states had it isn't recorded. The shift can also miss much of a degenerate level's lowering, which matters most in small radicals of heavy metals. Adiabatic values and thresholds are for 0 K, with the same unscaled zero-point energies. Vertical ones have none. An affinity is positive where the anion lies below the neutral.", "neutrals_whose_search_was_refined_in_PBE0-D3(BJ)_in_dft": ["TiCl3(OSiH3)", "TiCl2(OSiH3)", "TiCl3", "SiH3O"]}, "checks_against_measurements": ["On 24 measured vertical ionisation energies of transition metals' compounds (d⁰ and d¹⁰ halides and oxides, metallocenes and two carbonyls), ωB97M-V is off by a mean of 0.22 eV (2.3%), which passes the limit of 5% that was set beforehand, as do its trends. It had no case like this one, so this counts as unchecked.", "On 23 measured adiabatic ionisation energies of transition metals' compounds (small oxides, carbonyls, Cp compounds and three monofluorides), ωB97M-V is off by a mean of 0.22 eV (2.9%), which passes the limit of 5% that was set beforehand, as do its trends. It had no case like this one, so this counts as unchecked.", "On 36 measured adiabatic electron affinities of transition metals' compounds (mostly oxides and carbonyls, with only two halides), ωB97M-V is off by a mean of 0.20 eV (9.8%), which passes the limit of 12% that was set beforehand, as do its trends. It had no case like this one, so this counts as unchecked.", "On 14 measured vertical detachment energies (two thirds of them of metal halides' closed-shell anions), ωB97M-V is off by a mean of 0.13 eV (2.7%), but that is too few to judge. It gave no value for 1 more. Its mean signed error is -2.0%, and its largest is 0.22 eV. Its differences between related molecules are 17% off, and 5 of the 5 that are clearly not zero have the right sign. The other methods' mean errors are PBE0-D3(BJ) 11.1% on 14, r²SCAN-D4 15.0% on 14, B2GP-PLYP-D3(BJ) 5.4% on 14, CCSD(T) 1.2% on 14.", "On 16 measured thresholds of dissociative ionisation (of halomethanes, three hydrides and three carbonyls), ωB97M-V is off by a mean of 0.25 eV (2.1%), which passes the limit of 3% that was set beforehand, as do its trends. It had no case like this one, so this counts as unchecked.", "Vertical affinities and the other thresholds have no check of their own."], "check_of_the_search": "120 of these molecules, of up to 25 atoms, were drawn at random and calculated again from other starts, with twice the search. Of 63 main-group ones, 59 kept their ionisation energies and adiabatic affinity within 0.05 eV (about 0.5% of an ionisation energy), and in 1 a value changed by over 0.2 eV or only one search found the ion. Of 57 with a transition metal, 54 kept their ionisation energies and adiabatic affinity within 0.05 eV (about 0.5% of an ionisation energy), and in none a value changed by over 0.2 eV or only one search found the ion.", "check_in_a_second_code": "Psi4 1.11 repeated ωB97M-V's single points for 56 small molecules drawn at random, from its own first guess and with no search for the electronic state. Of 99 adiabatic ionisation energies and affinities, 88 agree within 0.02 eV (about 0.2% of an ionisation energy, or 1% of an affinity), and 9 differ by over 0.1 eV. In 8 of those Psi4's total energies are the higher, as they would be if it stopped in a higher state. The median difference is 0.3 meV. ", "doubts": ["Some of these results are doubtful; see the notes after them."], "ionisation": {"vertical_ionisation_energy": {"eV": {"ωB97M-V": 11.44, "PBE0-D3(BJ)": 10.98, "r²SCAN-D4": 10.62, "B2GP-PLYP-D3(BJ)": 11.26, "CCSD(T)": 11.43}, "agreement": "They agree on its sign, and span 0.82 eV (7% of ωB97M-V's).", "of_which_eV": {"spin–orbit": -0.03}}, "adiabatic_ionisation_energy": {"eV": {"ωB97M-V": 10.83, "PBE0-D3(BJ)": 10.66, "r²SCAN-D4": 10.64, "B2GP-PLYP-D3(BJ)": 10.79, "CCSD(T)": 10.91}, "agreement": "They agree on its sign, and span 0.27 eV (2% of ωB97M-V's).", "of_which_eV": {"zero-point": -0.01, "spin–orbit": 0.0}}, "the_ion's_relaxation_from_the_neutral's_structure_in_ωB97M-V_eV": -0.63, "the_orbital_that_is_emptied_in_ωB97M-V": {"percent_on": {"Cl 3p": 100}, "rms_radius_Å": 2.3, "without_that_electron_it_is_a": "doublet"}}, "attachment": {"vertical_electron_affinity": {"eV": {"ωB97M-V": 1.92, "PBE0-D3(BJ)": 1.72, "r²SCAN-D4": 1.34, "B2GP-PLYP-D3(BJ)": 1.54, "CCSD(T)": 1.65}, "agreement": "They agree on its sign, and span 0.58 eV (30% of ωB97M-V's).", "of_which_eV": {"spin–orbit": 0.0}}, "adiabatic_electron_affinity": {"eV": {"ωB97M-V": 2.67, "PBE0-D3(BJ)": 2.4, "r²SCAN-D4": 2.04, "B2GP-PLYP-D3(BJ)": 2.25, "CCSD(T)": 2.32}, "agreement": "They agree on its sign, and span 0.63 eV (24% of ωB97M-V's).", "of_which_eV": {"zero-point": 0.03, "spin–orbit": 0.0}}, "anion's_vertical_detachment_energy": {"eV": {"ωB97M-V": 3.33, "PBE0-D3(BJ)": 3.05, "r²SCAN-D4": 2.57, "B2GP-PLYP-D3(BJ)": 2.85, "CCSD(T)": 2.97}, "agreement": "They agree on its sign, and span 0.76 eV (23% of ωB97M-V's).", "of_which_eV": {"spin–orbit": 0.0}}, "the_ion's_relaxation_from_the_neutral's_structure_in_ωB97M-V_eV": -0.72, "the_extra_electron's_orbital_in_the_relaxed_anion_in_ωB97M-V": {"percent_on": {"Ti 3d": 72, "Cl 3p": 16, "beyond the free atoms' filled and partly filled shells": 9}, "rms_radius_Å": 1.3, "without_that_electron_it_is_a": "singlet"}}, "breaking": {"a_threshold_is": "The least energy that an electron has to bring, for two parts at rest in their lowest forms. An ion can appear later than that, since no barrier or rate of breaking is calculated, and attachment happens only at the molecule's resonances, which aren't calculated either. A negative threshold means that the step gives out energy. To break a bond into neutrals or an ion pair, an electron usually has to excite the molecule first, which can take several eV more than the energy given. Only the breaks that are listed were calculated, and another, such as one within a ligand or the loss of H2 or HX, may need less.", "breaks": [{"parts": [{"species": "TiCl2(OSiH3)", "name": "dichloro(siloxo)titanium", "spins": {"TiCl2(OSiH3)": "doublet", "TiCl2(OSiH3)⁺": "singlet", "TiCl2(OSiH3)⁻": "triplet"}, "in_ωB97M-V_eV": {"adiabatic ionisation energy": 8.48, "adiabatic electron affinity": 1.75}}, {"species": "Cl", "name": "chlorine atom", "spins": {"Cl": "doublet", "Cl⁺": "triplet", "Cl⁻": "singlet"}, "in_ωB97M-V_eV": {"adiabatic ionisation energy": 12.99, "adiabatic electron affinity": 3.59}}], "thresholds": [{"bond dissociation energy at 0 K": "TiCl3(OSiH3) → TiCl2(OSiH3) + Cl", "eV": {"ωB97M-V": 3.76, "PBE0-D3(BJ)": 3.93, "r²SCAN-D4": 4.27, "B2GP-PLYP-D3(BJ)": 4.11, "CCSD(T)": 4.06}, "agreement": "They agree on its sign, and span 0.51 eV (14% of ωB97M-V's).", "of_which_eV": {"zero-point": -0.06, "spin–orbit": -0.04}}, {"dissociative ionisation": "e⁻ + TiCl3(OSiH3) → TiCl2(OSiH3)⁺ + Cl + 2 e⁻", "eV": {"ωB97M-V": 12.25, "PBE0-D3(BJ)": 12.22, "r²SCAN-D4": 12.29, "B2GP-PLYP-D3(BJ)": 12.22, "CCSD(T)": 12.29}, "agreement": "They agree on its sign, and span 0.07 eV (1% of ωB97M-V's).", "of_which_eV": {"zero-point": -0.04, "spin–orbit": -0.04}, "dissociation_energy_of_TiCl3(OSiH3)⁺_into_these_in_ωB97M-V_eV": 1.42}, {"dissociative ionisation": "e⁻ + TiCl3(OSiH3) → TiCl2(OSiH3) + Cl⁺ + 2 e⁻", "eV": {"ωB97M-V": 16.75, "PBE0-D3(BJ)": 16.9, "r²SCAN-D4": 17.3, "B2GP-PLYP-D3(BJ)": 16.99, "CCSD(T)": 16.97}, "agreement": "They agree on its sign, and span 0.55 eV (3% of ωB97M-V's).", "of_which_eV": {"zero-point": -0.06, "spin–orbit": -0.01}, "dissociation_energy_of_TiCl3(OSiH3)⁺_into_these_in_ωB97M-V_eV": 5.92}, {"dissociative attachment": "e⁻ + TiCl3(OSiH3) → TiCl2(OSiH3)⁻ + Cl", "eV": {"ωB97M-V": 2.02, "PBE0-D3(BJ)": 2.29, "r²SCAN-D4": 2.79, "B2GP-PLYP-D3(BJ)": 2.53, "CCSD(T)": 2.5}, "agreement": "They agree on its sign, and span 0.77 eV (38% of ωB97M-V's).", "of_which_eV": {"zero-point": -0.1, "spin–orbit": -0.04}, "dissociation_energy_of_TiCl3(OSiH3)⁻_into_these_in_ωB97M-V_eV": 4.69}, {"dissociative attachment": "e⁻ + TiCl3(OSiH3) → TiCl2(OSiH3) + Cl⁻", "eV": {"ωB97M-V": 0.18, "PBE0-D3(BJ)": 0.41, "r²SCAN-D4": 0.7, "B2GP-PLYP-D3(BJ)": 0.6, "CCSD(T)": 0.54}, "agreement": "They agree on its sign, and span 0.52 eV (289% of ωB97M-V's).", "of_which_eV": {"zero-point": -0.06, "spin–orbit": 0.0}, "dissociation_energy_of_TiCl3(OSiH3)⁻_into_these_in_ωB97M-V_eV": 2.85}, {"ion pair": "e⁻ + TiCl3(OSiH3) → TiCl2(OSiH3)⁺ + Cl⁻ + e⁻", "eV": {"ωB97M-V": 8.66, "PBE0-D3(BJ)": 8.7, "r²SCAN-D4": 8.72, "B2GP-PLYP-D3(BJ)": 8.71, "CCSD(T)": 8.77}, "agreement": "They agree on its sign, and span 0.11 eV (1% of ωB97M-V's).", "of_which_eV": {"zero-point": -0.04, "spin–orbit": 0.0}}]}, {"parts": [{"species": "TiCl3", "name": "titanium trichloride", "spins": {"TiCl3": "doublet", "TiCl3⁺": "singlet", "TiCl3⁻": "triplet"}, "in_ωB97M-V_eV": {"adiabatic ionisation energy": 9.18, "adiabatic electron affinity": 2.18}}, {"species": "SiH3O", "name": "siloxy radical", "spins": {"SiH3O": "doublet", "SiH3O⁺": "singlet", "SiH3O⁻": "singlet"}, "in_ωB97M-V_eV": {"adiabatic ionisation energy, to SiH3O⁺ (rearranged)": 6.13, "adiabatic electron affinity": 3.17}, "notes": ["SiH3O⁺ has 1 stretched or broken Si–H bond (2.31 Å) and 1 new O–H contact at a bonding distance (0.97 Å).", "In the search's def2-SVP, the lowest form with the neutral's bonds is a triplet 5.1 eV higher, which may not be a minimum."]}], "thresholds": [{"bond dissociation energy at 0 K": "TiCl3(OSiH3) → TiCl3 + SiH3O", "eV": {"ωB97M-V": 4.49, "PBE0-D3(BJ)": 4.57, "r²SCAN-D4": 4.83, "B2GP-PLYP-D3(BJ)": 4.98, "CCSD(T)": 4.98}, "agreement": "They agree on its sign, and span 0.49 eV (11% of ωB97M-V's).", "of_which_eV": {"zero-point": -0.12, "spin–orbit": 0.0}}, {"dissociative ionisation": "e⁻ + TiCl3(OSiH3) → TiCl3⁺ + SiH3O + 2 e⁻", "eV": {"ωB97M-V": 13.67, "PBE0-D3(BJ)": 13.54, "r²SCAN-D4": 13.5, "B2GP-PLYP-D3(BJ)": 13.74, "CCSD(T)": 13.84}, "agreement": "They agree on its sign, and span 0.34 eV (2% of ωB97M-V's).", "of_which_eV": {"zero-point": -0.09, "spin–orbit": 0.0}, "dissociation_energy_of_TiCl3(OSiH3)⁺_into_these_in_ωB97M-V_eV": 2.84}, {"dissociative ionisation": "e⁻ + TiCl3(OSiH3) → TiCl3 + SiH3O⁺ (rearranged) + 2 e⁻", "eV": {"ωB97M-V": 10.63, "PBE0-D3(BJ)": 10.85, "r²SCAN-D4": 11.22, "B2GP-PLYP-D3(BJ)": 11.09, "CCSD(T)": 11.13}, "agreement": "They agree on its sign, and span 0.59 eV (6% of ωB97M-V's).", "of_which_eV": {"zero-point": -0.01, "spin–orbit": 0.0}, "dissociation_energy_of_TiCl3(OSiH3)⁺_into_these_in_ωB97M-V_eV": -0.2}, {"dissociative attachment": "e⁻ + TiCl3(OSiH3) → TiCl3⁻ + SiH3O", "eV": {"ωB97M-V": 2.32, "PBE0-D3(BJ)": 2.53, "r²SCAN-D4": 2.99, "B2GP-PLYP-D3(BJ)": 2.98, "CCSD(T)": 3.02}, "agreement": "They agree on its sign, and span 0.70 eV (30% of ωB97M-V's).", "of_which_eV": {"zero-point": -0.14, "spin–orbit": 0.0}, "dissociation_energy_of_TiCl3(OSiH3)⁻_into_these_in_ωB97M-V_eV": 4.99}, {"dissociative attachment": "e⁻ + TiCl3(OSiH3) → TiCl3 + SiH3O⁻", "eV": {"ωB97M-V": 1.33, "PBE0-D3(BJ)": 1.51, "r²SCAN-D4": 1.75, "B2GP-PLYP-D3(BJ)": 1.77, "CCSD(T)": 1.71}, "agreement": "They agree on its sign, and span 0.44 eV (33% of ωB97M-V's).", "of_which_eV": {"zero-point": -0.12, "spin–orbit": 0.0}, "dissociation_energy_of_TiCl3(OSiH3)⁻_into_these_in_ωB97M-V_eV": 4.0}, {"ion pair": "e⁻ + TiCl3(OSiH3) → TiCl3⁻ + SiH3O⁺ (rearranged) + e⁻", "eV": {"ωB97M-V": 8.45, "PBE0-D3(BJ)": 8.82, "r²SCAN-D4": 9.39, "B2GP-PLYP-D3(BJ)": 9.09, "CCSD(T)": 9.17}, "agreement": "They agree on its sign, and span 0.94 eV (11% of ωB97M-V's).", "of_which_eV": {"zero-point": -0.03, "spin–orbit": 0.0}}]}], "notes": ["In ωB97M-V the lowest dissociative ionisation here is e⁻ + TiCl3(OSiH3) → TiCl3 + SiH3O⁺ (rearranged) + 2 e⁻, at 10.63 eV. It's the lowest in the other methods too.", "Of the thresholds given, the lowest whose ion keeps its own bonds is e⁻ + TiCl3(OSiH3) → TiCl2(OSiH3)⁺ + Cl + 2 e⁻, at 12.25 eV.", "In ωB97M-V the form found of TiCl3(OSiH3)⁺ lies 0.20 eV above TiCl3 and SiH3O⁺ (rearranged), so it's at best metastable, and a loose complex of those would be lower.", "In ωB97M-V the lowest dissociative attachment here is e⁻ + TiCl3(OSiH3) → TiCl2(OSiH3) + Cl⁻, at 0.18 eV. It's the lowest in the other methods too."]}, "structures": [{"species": "TiCl3(OSiH3)", "spin": "singlet", "in_ωB97X-D3(BJ)": {"parts": [{"part": "Ti", "count": 1, "Hirshfeld_charge_e": 0.51}, {"part": "Cl", "count": 3, "distances_Å": {"Ti–Cl": 2.176}, "Hirshfeld_charge_e": -0.14}, {"part": "OSiH3", "count": 1, "distances_Å": {"Ti–O": 1.736}, "Hirshfeld_charge_e": -0.1}], "angles_degrees": {"Cl–Ti–Cl": [110], "Cl–Ti–O": [109]}, "zero_point_energy_eV": 0.935, "atoms_Å": "Ti 0.000 0.000 0.000; Cl 1.676 0.227 1.370; Cl -1.290 1.750 0.103; Cl -1.131 -1.793 0.492; Si 1.208 -0.294 -3.162; O 0.617 -0.152 -1.615; H 0.738 0.871 -3.941; H 2.684 -0.316 -3.088; H 0.691 -1.554 -3.736"}}, {"species": "TiCl3(OSiH3)⁺", "spin": "doublet", "⟨S²⟩_in_ωB97M-V": 0.76, "starts_relaxed": {"by the learned potential": 20, "by DFT": 2}, "in_ωB97X-D3(BJ)": {"parts": [{"part": "Ti", "count": 1, "Hirshfeld_charge_e": 0.65, "Hirshfeld_spin": -0.01}, {"part": "Cl", "count": 1, "distances_Å": {"Ti–Cl": 2.125}, "Hirshfeld_charge_e": -0.01, "Hirshfeld_spin": 0.01}, {"part": "Cl", "count": 2, "distances_Å": {"Ti–Cl": 2.266}, "Hirshfeld_charge_e": 0.13, "Hirshfeld_spin": 0.5}, {"part": "OSiH3", "count": 1, "distances_Å": {"Ti–O": 1.687}, "Hirshfeld_charge_e": 0.09, "Hirshfeld_spin": 0.0}], "angles_degrees": {"Cl–Ti–Cl": [72, 118], "Cl–Ti–O": [113, 115]}, "zero_point_energy_eV": 0.927, "atoms_Å": "Ti 0.000 0.000 0.000; Cl 1.692 0.202 1.270; Cl -1.802 1.311 0.415; Cl -1.701 -1.324 0.699; Si 1.069 -0.290 -3.225; O 0.400 -0.157 -1.631; H 0.578 0.908 -3.925; H 2.526 -0.306 -3.018; H 0.525 -1.554 -3.745"}}, {"species": "TiCl3(OSiH3)⁻", "spin": "doublet", "⟨S²⟩_in_ωB97M-V": 0.75, "starts_relaxed": {"by the learned potential": 20, "by DFT": 3}, "in_ωB97X-D3(BJ)": {"parts": [{"part": "Ti", "count": 1, "Hirshfeld_charge_e": 0.35, "Hirshfeld_spin": 0.89}, {"part": "Cl", "count": 2, "distances_Å": {"Ti–Cl": 2.302}, "Hirshfeld_charge_e": -0.33, "Hirshfeld_spin": 0.03}, {"part": "Cl", "count": 1, "distances_Å": {"Ti–Cl": 2.313}, "Hirshfeld_charge_e": -0.32, "Hirshfeld_spin": 0.04}, {"part": "OSiH3", "count": 1, "distances_Å": {"Ti–O": 1.847}, "Hirshfeld_charge_e": -0.37, "Hirshfeld_spin": 0.01}], "angles_degrees": {"Cl–Ti–Cl": [108, 110], "Cl–Ti–O": [99, 115, 116]}, "zero_point_energy_eV": 0.9, "atoms_Å": "Ti 0.000 0.000 0.000; Cl 1.666 1.088 1.158; Cl -1.776 1.442 -0.341; Cl -0.695 -1.791 1.270; Si -0.231 -0.025 -3.216; O 0.382 -0.399 -1.763; H -0.128 1.428 -3.521; H 0.534 -0.747 -4.278; H -1.656 -0.429 -3.359"}}], "notes_on_the_results": {"doubts": ["ωB97M-V is 0.72 eV from CCSD(T) for e⁻ + TiCl3(OSiH3) → TiCl3⁻ + SiH3O⁺ (rearranged) + e⁻ (and over 0.35 eV for the anion's vertical detachment energy and 6 more thresholds), so the main value is unsure.", "CCSD(T) is unsure, since its triples move it by 0.94 eV for e⁻ + TiCl3(OSiH3) → TiCl3⁻ + SiH3O (and over 0.6 eV for the adiabatic electron affinity, the anion's vertical detachment energy and 6 more thresholds)."]}, "run_times": ["ωB97X-D3(BJ) relaxations of a neutral species, with its vibrations, and its single points in four functionals and with spin–orbit coupling, and its ions at that structure, its Hartree–Fock orbitals and its dipole in small fields, in PySCF (9 atoms): 886 s on 8 vCPUs (AMD EPYC).", "CCSD(T) in a quadruple-zeta basis, in PySCF, 18 runs (4 to 9 atoms): 82 to 6,101 s each on 16 vCPUs (AMD EPYC, Intel Xeon).", "search over the ions' shapes, conformers and spins, with the learned potential OrbMol-v2, 4 runs (4 to 9 atoms): 21 to 37 s each on 4 vCPUs (AMD EPYC).", "ωB97X-D3(BJ) relaxations of a cation, with its vibrations, and its single points in four functionals and with spin–orbit coupling, in PySCF (9 atoms): 825 s on 8 vCPUs (AMD EPYC).", "ωB97X-D3(BJ) relaxations of an anion, with its vibrations, and its single points in four functionals and with spin–orbit coupling, in PySCF (9 atoms): 1,580 s on 8 vCPUs (AMD EPYC).", "ωB97X-D3(BJ) relaxations of a neutral species, with its vibrations, and its single points in four functionals and with spin–orbit coupling, and its ions at that structure, its Hartree–Fock orbitals and its dipole in small fields, in PySCF, 4 runs (1 to 8 atoms): 20 to 1,152 s each on 4 vCPUs (AMD EPYC).", "ωB97X-D3(BJ) relaxations of a cation, with its vibrations, and its single points in four functionals and with spin–orbit coupling, in PySCF, 4 runs (1 to 8 atoms): 14 to 1,059 s each on 4 vCPUs (AMD EPYC).", "ωB97X-D3(BJ) relaxations of an anion, with its vibrations, and its single points in four functionals and with spin–orbit coupling, in PySCF, 4 runs (1 to 8 atoms): 13 to 2,742 s each on 4 vCPUs (AMD EPYC).", "CCSD(T) in a quadruple-zeta basis, in PySCF, 6 runs (1 to 5 atoms): 6 to 59 s each on 4 vCPUs (AMD EPYC, Intel Xeon)."]}